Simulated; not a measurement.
{"formula": "Lu2Mo3O12", "space_group": "C2/c", "property": "effective masses", "method": {"name": "r²SCAN without spin–orbit coupling or phonons, as the bare bands' conductivity masses, averaged over each edge's carriers at 300 K", "program": "The DFT code and BoltzTraP2 26.3.1"}, "notes": ["A carrier's mass is the harmonic mean over directions.", "The distance to the next band is the least at one k-point, among the states within 0.1 eV of the edge.", "r²SCAN puts lutetium's filled 4f level too high, so it may form the valence top here or mix into it, where a real crystal's doesn't.", "Coordinates of k are in the reciprocal axes of the conventional cell.", "The remaining notes are on the crystal's structure and ground state.", "In a wide-gap oxide of Ti, V, Nb, Ta, Mo or W, the gap in r²SCAN is typically 0 to 15% below the measured edge of absorption, by our tests."], "caution": "Some of these results are doubtful; see the notes after them.", "structure": {"cell": {"a": 7.421, "b": 11.173, "c": 11.193, "beta": 109.12}, "sites": [["Lu", "8f", 0.1669, 0.123, 0.0902], ["Mo", "4e", 0, 0.8716, 0.25], ["Mo", "8f", 0.1492, 0.388, 0.5594], ["O", "8f", 0.0569, 0.4613, 0.9159], ["O", "8f", 0.0515, 0.2809, 0.4439], ["O", "8f", 0.1299, 0.207, 0.8934], ["O", "8f", 0.133, 0.0463, 0.457], ["O", "8f", 0.1729, 0.0381, 0.7205], ["O", "8f", 0.2348, 0.313, 0.7067]], "relaxed_in": "r²SCAN", "starting_structure": "a guess, made by putting other elements into another crystal's structure, and relaxing or resizing it with learned potentials"}, "values": {"electron_mass_mₑ": 3.7, "electron_masses_by_direction_mₑ": {"normal to the bc plane": 2.1, "along b": 5.2, "along c": 6.8}, "electron_density_of_states_mass_mₑ": 4.0, "effective_density_of_conduction_states_at_300_K_per_cm3": 2e+20, "conduction_bottom_at": "Γ", "distance_to_the_next_conduction_band_eV": 0.0, "hole_mass_mₑ": 5.2, "hole_masses_by_direction_mₑ": {"at 8° from c": 3.3, "along b": 6.2, "at 8° from the normal to the bc plane": 9.4}, "hole_density_of_states_mass_mₑ": 7.0, "effective_density_of_valence_states_at_300_K_per_cm3": 4.7e+20, "valence_top_at": "near k = (0.25, 0.99, 0.17)", "distance_to_the_next_valence_band_eV": 0.0}, "ground_state": {"method": "r²SCAN", "program": "dft", "energy_above_hull_meV_per_atom": 8, "magnetic_order": "none"}, "notes_on_the_results": {"notes": ["The remaining notes are on the crystal's structure and ground state.", "The crystal lies 8 meV per atom above another structure of this formula, one from the Materials Project in space group Pbcn."], "on_the_method": {"known_error": "We have no test on bands as narrow as its electrons' and holes', whose masses depend strongly on the functional, and whose real carriers often hop as small polarons."}}, "run_times": {"this_property": ["r²SCAN single point with band energies, 5 runs (34 atoms, 24 k-points): from 16 s (bands at 42 k-points) to 74 s (bands at 320 k-points) on 16 vCPUs (AMD EPYC), summing to 4.7 min.", "r²SCAN single point with band energies (34 atoms, 24 k-points, bands at 1 k-point): 16 s on 4 vCPUs (AMD EPYC).", "BoltzTraP2, band interpolation and Boltzmann transport (34 atoms, 16 bands, 549 irreducible k-points): 11 s on 4 vCPUs (Intel Xeon).", "Together these used 77 vCPU-minutes."]}}